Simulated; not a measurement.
{"formula": "Pr2(I2O6)(IO3)4", "space_group": "P2_1/c", "property": "effective masses", "method": {"name": "r²SCAN without spin–orbit coupling or phonons, as the bare bands' conductivity masses, averaged over each edge's carriers at 300 K", "program": "Our DFT code and BoltzTraP2 26.3.1"}, "notes": ["A carrier's mass is the harmonic mean over directions.", "The distance to the next band is the least at one k-point, among the states within 0.1 eV of the edge.", "Spin–orbit coupling on its heavy atoms can change the masses markedly.", "Real 4f levels, which are left out, can lie within the gap, and then take the place of a band edge.", "Coordinates of k are in the reciprocal axes of the conventional cell.", "The remaining notes are on the crystal's structure and ground state.", "Pr is calculated as trivalent, with its 4f electrons held in the core, so their moment and levels are left out. Its PAW file is pslibrary's, regenerated with an added f projector that was set by agreement with VASP.", "Pr's filled 4f level can really lie above the anions' bands, and narrow the gap greatly.", "The gap in r²SCAN is usually too narrow, unless a real 4f level lies inside it.", "The ground state's values with spin–orbit coupling are our DFT code's without it, plus the changes that VASP finds in r²SCAN, since our DFT code can't add it with our PAW files that hold 4f electrons in the core."], "caution": "Some of these results are doubtful; see the notes after them.", "structure": {"cell": {"a": 8.903, "b": 5.961, "c": 16.915, "beta": 114.52}, "sites": [["Pr", "4e", 0.139, 0.2332, 0.0994], ["I", "4e", 0.07, 0.1865, 0.3501], ["I", "4e", 0.3598, 0.6378, 0.5227], ["I", "4e", 0.4161, 0.5909, 0.8012], ["O", "4e", 0.0606, 0.0507, 0.7046], ["O", "4e", 0.0912, 0.0869, 0.4564], ["O", "4e", 0.0948, 0.61, 0.6699], ["O", "4e", 0.1365, 0.5959, 0.4916], ["O", "4e", 0.3322, 0.5895, 0.8822], ["O", "4e", 0.3425, 0.1831, 0.2549], ["O", "4e", 0.3602, 0.0874, 0.9478], ["O", "4e", 0.3722, 0.5011, 0.1327], ["O", "4e", 0.4045, 0.0302, 0.1195]], "relaxed_in": "r²SCAN", "starting_structure": "a calculated one from the Materials Project"}, "values": {"electron_mass_mₑ": 2.8, "electron_masses_by_direction_mₑ": {"at 10° from the normal to the bc plane": 2.3, "along b": 2.6, "at 10° from c": 4.4}, "electron_density_of_states_mass_mₑ": 5.4, "effective_density_of_conduction_states_at_300_K_per_cm3": 3.2e+20, "conduction_bottom_at": "near k = (0.51, 0.41, −0.09)", "distance_to_the_next_conduction_band_eV": 0.0, "hole_mass_mₑ": 5.8, "hole_masses_by_direction_mₑ": {"at 18° from [10−1]": 3.8, "at 19° from [101]": 7.9, "along b": 8.0}, "hole_density_of_states_mass_mₑ": 5.3, "effective_density_of_valence_states_at_300_K_per_cm3": 3.1e+20, "valence_top_at": "Γ", "distance_to_the_next_valence_band_eV": 0.0}, "ground_state": {"method": "r²SCAN", "program": "our DFT code", "energy_above_hull_meV_per_atom": 0, "magnetic_order_without_4f_moments": "none"}, "notes_on_the_results": {"notes": ["HSE06 puts the conduction bottom at Γ, so the electrons' masses may differ from these."], "on_the_method": {"known_error": "We have no test on bands as narrow as its holes', whose masses depend strongly on the functional, and whose real carriers often hop as small polarons."}}, "run_times": {"this_property": ["Our DFT code, r²SCAN single point with band energies, 7 runs (52 atoms, 12 k-points): from 10 s (bands at 1 k-point) to 3.6 min (bands at 320 k-points) on 16 vCPUs (AMD EPYC), summing to 13 min.", "BoltzTraP2, band interpolation and Boltzmann transport (52 atoms, 19 bands, 630 irreducible k-points): 17 s on 4 vCPUs (AMD EPYC).", "Together these used 3.4 vCPU-hours."]}}